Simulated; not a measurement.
{"what": "Modifying a surface, as before an etch: H replaced by I, on Si(111), with one H on each top Si atom", "coverage": "9 exchanges in the cell, which is 7.8 per nm², or 1 for each (1×1) cell of the unreconstructed face", "series": "The coverage changes, through 1, 3, 6 and 9 in the cell.", "method": "Plane-wave PAW DFT in our DFT code, with a smooth cutoff centred on 570 eV, a Γ-centred 3×3 mesh, a dipole correction, and Gaussian smearing of 0.02 eV, extrapolated to zero. Slabs and gases were relaxed in r²SCAN+rVV10. RPBE, rev-vdW-DF2 and HSE06 are single points on the r²SCAN+rVV10 structures and lattice, and of those only rev-vdW-DF2 has dispersion. The cell keeps the untreated lattice, so a modified layer can be strained. Energies have no zero-point, thermal or spin–orbit terms, and none is a barrier. Each slab's energy had a search for lower electronic states, spin-polarised ones included (a lighter one in HSE06). Each gas is the lowest of a few shapes, in each functional's own lowest spin, which needn't be the measured ground state.", "starting_surface": "H₁₈Si₅₄, over 115.2 Å². The slab was cut from the bulk crystal, with 3 bilayers and an H-capped back. The lowest bilayer and its H are held.", "search": "Basin hopping with short anneals, on the learned potentials PET-MAD-XS and PET-MAD-S (1.6), which have no spin, tried 12,472 structures, with the added atoms on the surface, in its bonds and beneath it. The lowest structures on like materials, at a lower coverage (repeated at other sites) and with other added elements were also tried here, first on a learned potential. The surface's own atoms could move, but none was added or lost beyond the exchange, which fixes only the net composition. A structure didn't count if a molecule had come off (but for a hydride that hydrogen bonds hold), if two like added atoms had bonded, if one lay among the held atoms, or if it stood over 6 Å above the starting top. DFT calculated 2 of them and relaxed 2, with PET-MAD-S choosing the optimiser's steps. The lowest in this cell needn't be the real surface's form, nor one that it can reach.", "known_errors": "This kind's check against measurements passed for structures, and missed for energies and levels. In r²SCAN+rVV10, 25 bond lengths of adatoms on metals, Si and Ge were off by a mean 1.3% (0.03 Å), and the commonest site was right in all 30 layers, though for I on Ni(100) the lowest structure was a rebuilt one, and not the measured overlayer. It overbound H, O, Cl and I on metals by a mean 12% of the bond to the free atom (0.41 eV in 14 cases, against a mark of 8%), and by 28% in the four with a halogen. On those 14, rev-vdW-DF2 erred by 12% and RPBE by 5%. They take the lowest calculated coverage, which can be below the measured one. In r²SCAN+rVV10, eight changes of a work function, ionisation energy or electron affinity were off by a mean 38% (0.51 eV, against a mark of 25%), and 11 of 12 measured signs were right. The largest error was 87% (2.6 eV), for O on diamond, where the search found a rebuilt layer that the real surface needn't have. No binding energy was checked on a semiconductor. Against nine measured enthalpies of reactions among main-group gases, the bare electronic energies were off by a mean 2% (0.16 eV) in r²SCAN+rVV10, 8% in RPBE, 5% in rev-vdW-DF2 and 2% in HSE06. Against four of tungsten's fluorides, which also lack spin–orbit coupling, r²SCAN+rVV10 overbound by a mean 7% (0.9 eV). Removal energies haven't been checked against measurements, and aren't etch rates. They can jump by several eV between coverages, with how well the hole heals. Of about 1,600 whose remaining atoms another calculation also reached, a fifth were over 10% lower with the rest in its lowest known form. RPBE's removal energies can be far below the others'. In one test each on Si, TiN and HfO₂, relaxing the slabs in RPBE at its own volume raised them by 1, 5 and 19% (up to 0.65 eV), which closed under a fifth of that difference. A second search, twice as hard and from another seed, ended over 0.05 eV a cell above or below the first in 3 of 78 plain overlayers, and in 33 of 76 rebuilt layers. Those 33 differed by a median 3% of the mean reaction energy (0.04 eV), and four by over 10%. On the same structures and one k-point, VASP differed from our DFT code by a mean 0.7% in both 173 reaction energies (0.01 eV) and 100 removal energies (0.03 eV).", "lowest_structure_in_r²SCAN+rVV10": "The added atoms lie on the surface, and break none of its back bonds.", "reaction_energies_eV (negative is downhill)": [{"reaction": "H(surface) + HI(g) → I(surface) + H₂(g)", "mean_from_the_starting_surface": {"r²SCAN+rVV10": -0.68, "RPBE": -0.19, "rev-vdW-DF2": -0.67, "HSE06": -0.37}, "methods_on_its_sign": "they agree", "mean_from_6_to_9_in_the_cell": {"r²SCAN+rVV10": -0.34, "RPBE": 0.29, "rev-vdW-DF2": -0.32, "HSE06": 0.0}}, {"reaction": "H(surface) + 1/2 I₂(g) → I(surface) + 1/2 H₂(g)", "mean_from_the_starting_surface": {"r²SCAN+rVV10": -0.73, "RPBE": -0.22, "rev-vdW-DF2": -0.68, "HSE06": -0.45}, "methods_on_its_sign": "they agree"}], "taking_off_an_atom": {"about": "The energy to take one atom of the surface into the gas, alone or with ligands from within 5 Å. PET-MAD-S ranked up to 12 unlike atoms that have enough within that reach, mostly with only their own and the nearest others, and DFT relaxed what the easiest of those left behind. That had no further search, so each value is an upper bound on its reaction's energy in this cell. A lone atom was taken from a modified site. Bonds and moves are net changes, since a like atom can drop into the hole. Only these products were tried.", "from_this_surface": [{"leaves_as": "SiI(g)", "its_unpaired_electrons_in_r²SCAN+rVV10": 1, "energy_eV": {"r²SCAN+rVV10": 5.83, "RPBE": 4.0, "rev-vdW-DF2": 5.17, "HSE06": 5.51}, "methods_on_the_sign": "they agree", "bonds_cut": {"Si–Si": 3}, "its_ligands": "It had 1 of its 1 ligand already.", "atoms_tried": 2, "largest_move_of_the_rest_Å": 0.18, "doubts": ["Some of these results are doubtful; see the notes after them."], "notes_on_the_results": {"doubts": ["It has little or no gap in r²SCAN+rVV10, and the mesh was chosen for a slab with one."]}}, {"leaves_as": "SiI₂(g)", "its_unpaired_electrons_in_r²SCAN+rVV10": 0, "energy_eV": {"r²SCAN+rVV10": 5.13, "RPBE": 2.51, "rev-vdW-DF2": 4.27, "HSE06": 4.55}, "methods_on_the_sign": "they agree", "bonds_cut": {"Si–Si": 3, "Si–I": 1}, "its_ligands": "It had 1 of its 2 ligands, and took 1 from other atoms.", "atoms_tried": 2, "largest_move_of_the_rest_Å": 0.64, "doubts": ["Some of these results are doubtful; see the notes after them."], "notes_on_the_results": {"doubts": ["It has little or no gap in r²SCAN+rVV10, and the mesh was chosen for a slab with one."]}}, {"leaves_as": "SiI₄(g)", "its_unpaired_electrons_in_r²SCAN+rVV10": 0, "energy_eV": {"r²SCAN+rVV10": 5.76, "RPBE": 2.55, "rev-vdW-DF2": 5.22, "HSE06": 4.91}, "methods_on_the_sign": "they agree", "bonds_cut": {"Si–I": 3, "Si–Si": 3}, "its_ligands": "It had 1 of its 4 ligands, and took 3 from other atoms.", "atoms_tried": 1, "largest_move_of_the_rest_Å": 0.55, "doubts": ["Some of these results are doubtful; see the notes after them."], "notes_on_the_results": {"doubts": ["It has little or no gap in r²SCAN+rVV10, and the mesh was chosen for a slab with one."]}}], "from_the_starting_surface": [{"leaves_as": "SiH(g)", "its_unpaired_electrons_in_r²SCAN+rVV10": 1, "energy_eV": {"r²SCAN+rVV10": 6.97, "RPBE": 5.94, "rev-vdW-DF2": 6.39, "HSE06": 6.96}, "methods_on_the_sign": "they agree", "bonds_cut": {"Si–Si": 3}, "its_ligands": "It had 1 of its 1 ligand already.", "atoms_tried": 2, "largest_move_of_the_rest_Å": 0.11, "doubts": ["Some of these results are doubtful; see the notes after them."], "notes_on_the_results": {"doubts": ["It has little or no gap in r²SCAN+rVV10, and the mesh was chosen for a slab with one."]}}]}, "the_modified_layer": {"about": "All in r²SCAN+rVV10, as means over each group. For the surface's own atoms, two numbers are the values before and after the modification. Bonds are judged by distance. A back bond joins two of the starting surface's atoms, other than H and terminal groups, and counts as broken once it's 25% longer or another atom has gone into it. ICOHP (more negative for a stronger covalent bond, and not a bond energy) and the bond order ICOBI come from our DFT code's own, still provisional projection, and compare only between bonds of the same elements. Bader's charges are left out where their basins are in doubt. Löwdin's depend on the projection, and show only trends.", "added_atoms": [{"atoms": "9 I, bonded to 1 Si", "height_over_those_Å": 2.45, "Bader_charge_e": -0.52, "Löwdin_charge_e": -0.04, "I–Si": {"length_Å": 2.447, "ICOHP_eV": -5.51, "ICOBI": 0.97}}], "lowest_and_highest_added_atom_over_the_starting_top_Å": [0.96, 0.96], "mean_distance_to_the_nearest_like_added_atom_Å": {"I": 3.84}, "the_surface's_atoms": [{"atoms": "9 Si, bonded to 1 I of the added atoms", "rise_Å": 0.01, "Bader_charge_e": [0.67, 0.46], "change_of_Löwdin_charge_e": 0.04, "back_bonds_an_atom": {"before": 3.0, "kept": 3.0}, "kept_back_bonds": {"to": "Si", "length_Å": [2.346, 2.347], "ICOHP_eV": [-5.55, -5.49], "ICOBI": [0.938, 0.906]}}], "broken_back_bonds_in_the_cell": 0}, "levels_eV": {"about": "The edges are the highest filled and lowest empty levels on the mesh, from the vacuum over the top face. The whole slab's are often states of its untreated back. They are a thin slab's, which may be surface states, and aren't the bulk's ionisation energy or electron affinity.", "edges": {"r²SCAN+rVV10": {"before": {"whole_slab": [-4.92, -3.63]}, "after": {"whole_slab": [-4.7, -3.99]}}, "HSE06": {"before": {"whole_slab": [-5.15, -3.44]}, "after": {"whole_slab": [-5.0, -3.85]}}}, "rise_of_the_vacuum_level_over_the_held_atoms'_potential": {"r²SCAN+rVV10": 0.34, "RPBE": 0.22, "rev-vdW-DF2": 0.27, "HSE06": 0.39}}, "other_structures": {"others_that_r²SCAN+rVV10_relaxed_to_within_0.01_to_0.2_eV_a_cell": 0, "some_with_other_sites_or_bonds (which needn't be the next lowest)": [{"r²SCAN+rVV10_energy_above_this_one_eV_a_cell": 0.35, "added_atoms": "9 I bonded to 1 Si. Broken bonds of the surface's own: 9. New ones: 9."}]}, "structure": {"about": "Relaxed in r²SCAN+rVV10, in Cartesian Å, and without its 45 deepest atoms.", "cell": [[11.531, 0.0, 0.0], [-5.766, 9.986, 0.0], [0.0, 0.0, 30.0]], "added": ["I 1.92 7.78 12.98", "I 5.77 7.78 12.98", "I 3.85 4.45 12.98", "I 7.69 4.45 12.98", "I -1.92 7.78 12.98", "I 5.77 1.12 12.98", "I 9.61 1.12 12.98", "I 0.00 4.45 12.98", "I 1.92 1.12 12.98"], "others": ["Si 5.76 7.77 10.54", "Si 1.92 7.77 10.54", "Si 3.84 4.44 10.54", "Si 5.76 1.11 10.54", "Si 7.69 4.44 10.54", "Si 0.00 4.44 10.54", "Si -1.92 7.77 10.54", "Si 9.61 1.11 10.54", "Si 1.92 1.11 10.54", "Si 3.84 8.88 9.77", "Si 7.69 2.22 9.77", "Si 0.00 8.88 9.77", "Si 5.76 5.55 9.77", "Si -1.92 5.55 9.77", "Si -3.85 8.88 9.77", "Si 1.92 5.55 9.77", "Si 3.84 2.22 9.77", "Si 0.00 2.22 9.77"]}, "run_times": ["r²SCAN+rVV10 relaxation of the starting surface in our DFT code, with other functionals' single points (72 atoms): 305 s on 16 vCPUs (AMD EPYC).", "r²SCAN+rVV10 relaxations of a gas in our DFT code, with other functionals' single points, 7 runs (2 to 5 atoms): 29 to 686 s each on 8 vCPUs (AMD EPYC).", "relaxations with the treatment undone, on the learned potential PET-MAD-S (1.6): 97 s on 16 vCPUs (AMD EPYC).", "r²SCAN+rVV10 relaxations of the surfaces that products leave behind, in our DFT code, with other functionals' single points, 2 runs (67 to 70 atoms): 1,516 to 10,937 s each on 16 vCPUs (AMD EPYC).", "HSE06 single points in our DFT code, from r²SCAN+rVV10's states, 2 runs (69 to 70 atoms): 48 to 111 s each on one H200.", "a look for atoms to remove, on the learned potential PET-MAD-S (1.6), 2 runs: 21 to 26 s each on 16 vCPUs (AMD EPYC, Intel Xeon).", "basin hopping on the learned potentials PET-MAD-XS and PET-MAD-S (1.6), 2 runs (72 atoms): 1,484 to 2,194 s each on 16 vCPUs (AMD EPYC).", "r²SCAN+rVV10 relaxations of a coverage's candidates in our DFT code, with other functionals' single points (72 atoms): 1,073 s on 16 vCPUs (AMD EPYC).", "relaxations with a learned potential, and not DFT, 3 runs (72 atoms): 1 s each on one shared H100."]}